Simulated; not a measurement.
{"formula": "Sr2AlRuO6", "space_group": "Fm-3m", "property": "orbital make-up of the electronic states", "method": {"name": "r²SCAN, with Löwdin's projections of the states", "program": "our DFT code", "known_error": "In our tests on 61 crystals, our DFT code and VASP agreed within 0.05 eV on a centre and 1 point on a share nine times in ten, but another choice of orbitals often changes a share by 10 to 60% of itself, and typically moves a centre by 0.1 eV, or by 0.3 for an early metal's d and 0.7 for a metal's p."}, "notes": ["Our DFT code projects the states on free atoms' orbitals, made orthogonal by Löwdin's method, and our own script averages over energy, so counts and shares are approximate.", "A shell's centre is the mean energy of the middle 80% of its filled states, over all its element's atoms, and its marks are the means around their 10% and 90% points. Its count includes its share of the bonds, so a formally empty shell has one too.", "What a shell has below the lowest energy that is counted, as in the 2s bands of N, O and F, is left out, so its count can be short.", "Energies are from the valence-band top, and states are counted down to −12 eV. A shell may have gaps between its marks, so its centre is a mean and needn't be a level. Weight in a distant band can pull a mark far out, and the centre too.", "The shares of the highest filled and the lowest empty state are means over any states that are degenerate with them. Those within 0.3 eV can differ, since a flatter band nearby can outweigh that state.", "The rest of the states lies in shells that aren't named, such as most elements' outer s, or in no orbital, as between the atoms. Most metals' empty p shells aren't projected on, so their neighbours' counts and shares take in part of that weight.", "The empty d shell of Sr is projected on for the shares, and not for the counts.", "The d shell of Sr is wide enough to take in part of the neighbours' states, so its weight in the filled states can be too high.", "The remaining notes are on the crystal's structure and ground state.", "r²SCAN can choose the wrong magnetic order, or give one to a crystal that really has none."], "caution": "The crystal's structure or ground state is in some doubt; see the notes after the results.", "structure": {"cell": {"a": 7.695}, "sites": [["Sr", "8c", 0.25, 0.25, 0.25], ["Al", "4a", 0, 0, 0], ["Ru", "4b", 0.5, 0.5, 0.5], ["O", "24e", 0.2471, 0, 0]], "relaxed_in": "r²SCAN", "starting_structure": "a calculated one from the Alexandria database"}, "values": {"filled_shells": {"Al 3p": {"electrons_per_atom": 0.6, "centre_eV": -5.12, "lower_mark_eV": -6.6, "upper_mark_eV": -2.3}, "Ru 4d": {"electrons_per_atom": 5.6, "centre_eV": -4.65, "lower_mark_eV": -6.7, "upper_mark_eV": -0.6}, "O 2p": {"electrons_per_atom": 5.1, "centre_eV": -3.19, "lower_mark_eV": -6.1, "upper_mark_eV": -1.1}}, "shares_within_0.3_eV_of_the_valence_band_top_percent": {"O 2p": 60, "Ru 4d": 36, "Sr 4d": 3, "the rest": 2}, "shares_within_0.3_eV_of_the_conduction_band_bottom_percent": {"Ru 4d": 66, "O 2p": 27, "Sr 4d": 4, "the rest": 3}, "shares_of_the_highest_filled_state_percent": {"O 2p": 61, "Ru 4d": 36, "Sr 4d": 2, "the rest": 1}, "shares_of_the_lowest_empty_state_percent": {"Ru 4d": 70, "O 2p": 22, "Sr 4d": 5, "the rest": 4}}, "ground_state": {"method": "r²SCAN", "program": "our DFT code", "energy_above_hull_meV_per_atom": 0, "magnetic_order": "antiferromagnetic"}, "notes_on_the_results": {"notes": ["The remaining notes are on the crystal's structure and ground state.", "Without a U, the gap in r²SCAN of a compound with moments on an open d shell can be several times too narrow.", "The ground state leaves out spin–orbit coupling, which is strong on Ru, and can change or remove the moments, and with them the order and any gap."]}, "run_times": {"this_property": ["Our DFT code, r²SCAN single point with density of states, 2 runs (20 atoms, 144 k-points, 800-point k-mesh for the density of states, spin-polarised): 25 to 26 s each on 16 vCPUs (AMD EPYC).", "Of these, the runs added for the analysis of the shells (methods run: r²SCAN) used 6.9 vCPU-minutes.", "Of these, the runs added for the analysis of the band edges (methods run: r²SCAN) used 6.7 vCPU-minutes.", "A calculation may also rest on runs that weren't added for it."]}}